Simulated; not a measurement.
{"formula": "NaMo2O2Cl6", "space_group": "C2/m", "property": "one free layer's structure and bands, and the energy to peel it off the crystal", "method": {"name": "r²SCAN+U+rVV10 (U = 2.7 eV on Mo)", "program": "dft", "known_error": "Layers with moments or a Hubbard U are all but untested against measurement, and in our tests of r²SCAN+rVV10 on others its exfoliation energies lay within the wide scatter of measurements for three crystals and 35% under the one measurement for a fourth, and of gapless layers only graphene has been compared, whose work function it put 0.3 eV too low."}, "notes": ["The layer's gap and levels depend on the Hubbard U, and on the program: in our tests on three such layers, two programs' gaps differed by 0.03 to 0.5 eV.", "The layer's values leave out spin–orbit coupling.", "The free layer keeps the order of spins that it has within the crystal, and no other was tried.", "The shortest contact between the crystal's layers is Cl–Cl.", "The layer was relaxed with about 14 Å of vacuum between its images, keeping its symmetry, and wasn't tested for distortions or unstable vibrations. Its cell is converged to about 0.3% by its stress, with any steps made between relaxations in fixed cells.", "The space group and the ground state are the bulk crystal's, as are the sizes of the errors in the later notes, though their warnings about the method hold for the layer too.", "The remaining notes are on the crystal's structure and ground state.", "The crystal's structure is within 0.1 Å of space group Immm.", "r²SCAN+U+rVV10 can choose the wrong magnetic order, or give one to a crystal that really has none."], "caution": "Some of these results are doubtful; see the notes after them.", "structure": {"free_layer": {"layer_group_in_its_standard_setting": "p2/m11", "cell": {"a": 3.753, "b": 20.925, "gamma": 90.0}, "columns": ["element", "x", "y", "height_Å", "moment_within_its_sphere_μB"], "atoms": [["Na", 0.0, 0.0, 0.0, 0.0], ["Na", 0.0, 0.5, 0.0, 0.0], ["Mo", 0.5, 0.3377, -0.126, 0.84], ["Mo", 0.5, 0.8377, -0.126, -0.84], ["Mo", 0.5, 0.1623, 0.126, 0.84], ["Mo", 0.5, 0.6623, 0.126, -0.84], ["O", 0.0, 0.3353, -0.103, -0.2], ["O", 0.0, 0.8353, -0.103, 0.2], ["O", 0.0, 0.1647, 0.103, -0.2], ["O", 0.0, 0.6647, 0.103, 0.2], ["Cl", 0.5, 0.4118, -1.88, 0.02], ["Cl", 0.5, 0.9118, -1.88, -0.02], ["Cl", 0.5, 0.2447, -1.68, 0.01], ["Cl", 0.5, 0.7447, -1.68, -0.01], ["Cl", 0.5, 0.0767, -1.449, 0.03], ["Cl", 0.5, 0.5767, -1.449, -0.03], ["Cl", 0.5, 0.4233, 1.449, 0.03], ["Cl", 0.5, 0.9233, 1.449, -0.03], ["Cl", 0.5, 0.2553, 1.68, 0.01], ["Cl", 0.5, 0.7553, 1.68, -0.01], ["Cl", 0.5, 0.0882, 1.88, 0.02], ["Cl", 0.5, 0.5882, 1.88, -0.02]], "relaxed_in": "r²SCAN+U+rVV10 (U = 2.7 eV on Mo)"}, "bulk_crystal": {"cell": {"a": 15.716, "b": 3.751, "c": 10.499, "beta": 131.41}, "sites": [["Na", "2a", 0, 0, 0], ["Mo", "4i", 0.4988, 0, 0.6748], ["O", "4i", 0.0008, 0, 0.3297], ["Cl", "4i", 0.3578, 0, 0.6943], ["Cl", "4i", 0.358, 0, 0.3575], ["Cl", "4i", 0.3626, 0, 0.0245]], "relaxed_in": "r²SCAN+U+rVV10 (U = 2.7 eV on Mo)", "starting_structure": "a calculated one, made by putting other elements into a structure from the Materials Project or the Crystallography Open Database and relaxing it with the learned potential PET-OMat"}}, "values": {"exfoliation_energy_meV_per_Å2": 13.4, "exfoliation_energy_meV_per_atom": 48, "exfoliation_energy_from_a_better_stacking_meV_per_Å2": 13.8, "layer_band_gap_eV": 0.0, "layer_states_at_fermi_level_per_eV_per_atom": 0.24, "layer_work_function_eV": 6.74, "layer_magnetic_order": "antiferromagnetic", "layer_thickness_between_outermost_nuclei_Å": 3.76, "layer_strain_when_freed_percent": {"least": -0.4, "greatest": 0.0}, "layer_spacing_in_the_crystal_Å": 5.89, "shortest_contact_between_layers_Å": 3.59}, "ground_state": {"method": "r²SCAN+U+rVV10", "program": "dft", "energy_above_hull_meV_per_atom": 24, "magnetic_order": "antiferromagnetic"}, "notes_on_the_results": {"notes": ["By an estimate from runs of rigid layers, the crystal would gain 0.5 meV/Å² by sliding its layers to another stacking.", "The cell given is the layer's magnetic one, with 2 times the area of its chemical cell.", "Its electrons with a Hubbard U keep the orbitals that they fill in the crystal.", "The remaining notes are on the crystal's structure and ground state.", "The ground state's Fermi level lies about 0.6 eV above a gap of about 0.4 eV, with 2 electrons between them for every 22 atoms.", "A U works against bonds between atoms of Mo or W, and favours moments in their place. In this crystal, atoms of Mo or W have moments, and their polyhedra share edges or faces. Not all such neighbours really bond. But if these do, their moments, their couplings and the gap may be false, and a form with shorter bonds may be more stable. An oxide may also seem much more stable than it is: of 36 with such moments, the U lowered the energy above the hull in 28, and by over 100 meV per atom in 11.", "The crystal comes out as a metal with its U, which suits insulators: a U favours moments, and an order of charges or orbitals that would open a gap can be missed."]}, "run_times": {"this_property": ["r²SCAN+U+rVV10 single point, 8 runs (22 atoms, spin-polarised): from 79 s (495 k-points) to 3.0 min (45 k-points, cell with vacuum) on 16 vCPUs, summing to 16 min.", "r²SCAN+U+rVV10 relaxation in a fixed cell, 4 runs (22 atoms, 45 k-points, spin-polarised, cell with vacuum): from 76 s (4 steps) to 1.9 min (6 steps) on 16 vCPUs (AMD EPYC), summing to 6.7 min.", "r²SCAN+U+rVV10 single point with band energies (22 atoms, 45 k-points, bands at 73 k-points, spin-polarised, cell with vacuum): 1.9 min on 16 vCPUs (AMD EPYC).", "Together these used 6.6 vCPU-hours."]}}